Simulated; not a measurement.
{"formula": "V5Cr6Al", "space_group": "Immm", "property": "relaxed structure and formation energy", "method": {"name": "r²SCAN", "program": "dft", "known_error": "On magnetic metals in our tests, it missed measured formation enthalpies by 0.08 eV per atom and volumes by 2% on average. Its competing phases and elements may have used any of our builds. Put on one zero, their energies agreed within 0.13 meV per atom in nine of ten, but about one magnetic run in fifty ended in another state."}, "notes": ["A learned potential took the relaxation's first steps, and DFT finished it. No distortion of lower symmetry was looked for, except any that an order of spins or orbitals brings, so the crystal may be unstable against one.", "The hull is built from a list of measured and predicted phases of these elements, in the same method. Most of those were relaxed by a learned potential and then loosely by DFT, which in a few left the potential's cell as it was.", "In our tests the cohesive energies of 22 transition metals missed by 0.4 eV per atom on average, and a compound carries its elements' errors in proportion.", "The states at the Fermi level are averaged over about 0.1 eV.", "A label such as V1 counts that element's sites, in the structure's order.", "The formation energy is relative to bcc V, antiferromagnetic bcc Cr and fcc Al.", "Our list of phases has no other structure of this formula, so none was compared.", "r²SCAN puts the magnetic metals Cr, Fe and Co too low in energy beside many of their compounds, so one that has been made can seem unstable, most of all where that element is among its competing phases. In our tests, the formation energies of CoSb, Co₂P, Zr₂Co, HfCo₂, FeGe, FeSi and Cr₃Si lay about 0.1 to 0.2 eV per atom above measured ones, but those of Pt's alloys with Cr or Fe (CrPt₃, FePt, FePt₃ and Fe₃Pt) lay about as far below.", "r²SCAN can give a metal moments that are too large, or that the real one lacks, and can choose the wrong order."], "values": {"formation_energy_eV_per_atom": -0.017, "energy_above_hull_meV_per_atom": 76, "cohesive_energy_eV_per_atom": 4.01, "band_gap_eV": 0.0, "states_at_fermi_level_per_eV_per_atom": 0.74, "unenhanced_sommerfeld_coefficient_mJ_per_K2_per_mol_of_atoms": 1.74, "density_g_per_cm3": 6.22, "volume_Å3_per_atom": 13.21, "magnetic_order": "ferrimagnetic", "kind_of_order_is_decided_in_this_method": true, "net_moment_μB_per_formula_unit": 6.99, "dimensions_of_bonding": 3, "is_polar": false, "nearest_neighbours_Å": {"V–Cr": 2.52, "Cr–Al": 2.63}, "neighbours": {"V1": "8 Cr (4 at 2.56 and 4 at 2.59 Å), 2 Al at 2.98 Å and 4 V at 2.98 Å", "V2": "8 Cr (2 at 2.52, 2 at 2.58 and 4 at 2.62 Å), 2 Al at 2.96 Å and 4 V (2 at 2.98 and 2 at 3.00 Å)", "V3": "8 Cr (2 at 2.53, 2 at 2.54 and 4 at 2.57 Å) and 6 V (4 at 2.98 and 2 at 3.00 Å)", "Cr1": "6 V (2 at 2.53, 2 at 2.56 and 2 at 2.58 Å), 2 Al at 2.63 Å and 6 Cr (1 at 2.85, 4 at 3.02 and 1 at 3.11 Å)", "Cr2": "7 V at 2.52 to 2.62 Å, 1 Al at 2.63 Å and 6 Cr (3 at 2.90, 2 at 3.02 and 1 at 3.06 Å)", "Al": "8 Cr at 2.63 Å and 6 V (4 at 2.96 and 2 at 2.98 Å)"}, "lowest_mixture_of_other_formulas": [{"formula": "Cr", "share_of_atoms": 0.5}, {"formula": "V3Al", "space_group": "Fm-3m", "share_of_atoms": 0.333, "formation_energy_eV_per_atom": -0.278, "structure_is_from": "our own calculations"}, {"formula": "V", "share_of_atoms": 0.167}], "energy_above_that_mixture_meV_per_atom": 76}, "structure": {"cell": {"a": 4.245, "b": 5.955, "c": 12.539}, "sites": [["V", "2a", 0, 0, 0], ["V", "4i", 0, 0, 0.3356], ["V", "4j", 0.5, 0, 0.1668], ["Cr", "4h", 0, 0.261, 0.5], ["Cr", "8l", 0, 0.2434, 0.1711], ["Al", "2d", 0.5, 0, 0.5]], "relaxed_in": "r²SCAN", "before_relaxation": {"source": "a calculated one from the Alexandria database", "space_group": "Immm", "cell": {"a": 4.117, "b": 5.875, "c": 12.42}, "sites": [["V", "2a", 0, 0, 0], ["V", "4i", 0, 0, 0.3402], ["V", "4j", 0.5, 0, 0.1694], ["Cr", "4h", 0, 0.2645, 0.5], ["Cr", "8l", 0, 0.2445, 0.1694], ["Al", "2d", 0.5, 0, 0.5]]}}, "run_times": {"relaxation_and_ground_state": ["The learned potential PET-OMat, first guess at the structure, which DFT may not use (12 atoms): 11 s on 4 vCPUs (AMD EPYC).", "r²SCAN single point (12 atoms, 64 k-points, spin-polarised): 34 s on 4 vCPUs (AMD EPYC).", "r²SCAN relaxation, 3 runs (spin-polarised): from 20 s (12 atoms, 243 k-points, 7 steps) to 45 s (24 atoms, 150 k-points, 9 steps) on 16 vCPUs (AMD EPYC), summing to 98 s.", "r²SCAN single point, 53 runs (12 atoms, 192 k-points, light settings): from 9 s to 3.3 min (spin-polarised) on 4 vCPUs, summing to 58 min.", "r²SCAN single point, 32 runs (spin-polarised): from 9 s (24 atoms, 96 k-points, light settings) to 39 s (24 atoms, 288 k-points) on 16 vCPUs (AMD EPYC), summing to 9.5 min.", "r²SCAN single point with band energies (12 atoms, 560 k-points, bands at 233 k-points, spin-polarised): 33 s on 16 vCPUs (AMD EPYC).", "Together these used 7.0 vCPU-hours."]}}